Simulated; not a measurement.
{"formula": "C8H7ClO", "space_group": "P2_12_12_1", "property": "Bader charges", "method": {"name": "r²SCAN+rVV10, with Bader's analysis of the density", "program": "our DFT code", "known_error": "In our tests on over 100 crystals, our DFT code's and VASP's mean charges of an element differed by 0.01 e in the median, and by about 0.3 e at most, in perchlorates, where our DFT code's match a calculation with all the electrons."}, "notes": ["Sites are numbered by element in the order of the structure's list, and are given only where an element's atoms differ by 0.05 e or more.", "A Bader charge is not an oxidation state: in a salt it's usually smaller, and in an alloy it also counts how the atoms share the space.", "Our own script averages the atoms' charges, and gives any maximum of the density on a bond between two like atoms of a non-metal or metalloid to those atoms.", "The remaining notes are on the crystal's structure and ground state.", "In a crystal of molecules, the gap in r²SCAN+rVV10 was typically 35 to 45% narrower than by G₀W₀ in our tests."], "structure": {"cell": {"a": 3.851, "b": 9.248, "c": 19.352}, "sites": [["C", "4a", 0.0488, 0.123, 0.1358], ["C", "4a", 0.0409, 0.0148, 0.0236], ["C", "4a", 0.105, 0.6108, 0.2153], ["C", "4a", 0.1366, 0.3949, 0.451], ["C", "4a", 0.1268, 0.5032, 0.3373], ["C", "4a", 0.1321, 0.1295, 0.0661], ["C", "4a", 0.2202, 0.3901, 0.3816], ["C", "4a", 0.2214, 0.493, 0.263], ["H", "4a", 0.1237, 0.2126, 0.1687], ["H", "4a", 0.1732, 0.1299, 0.2801], ["H", "4a", 0.1376, 0.7011, 0.8609], ["H", "4a", 0.2098, 0.3081, 0.4856], ["H", "4a", 0.1704, 0.5818, 0.1624], ["H", "4a", 0.2329, 0.7126, 0.229], ["H", "4a", 0.2297, 0.7783, 0.5454], ["O", "4a", 0.1045, 0.6086, 0.7417], ["Cl", "4a", 0.153, 0.0198, 0.9368]], "relaxed_in": "r²SCAN+rVV10", "starting_structure": "a measured one from the Crystallography Open Database"}, "values": {"mean_charges_e": {"C": 0.11, "H": 0.08, "O": -1.2, "Cl": -0.24}, "charges_of_unlike_sites_e": {"C1": -0.03, "C2": 0.02, "C3": -0.08, "C4": 0.01, "C5": -0.02, "C6": 0.02, "C7": -0.02, "C8": 1.01, "H1": 0.11, "H2": 0.05, "H3": 0.09, "H4": 0.07, "H5": 0.05, "H6": 0.09, "H7": 0.08}, "mean_basin_volumes_Å3": {"C": 10.1, "H": 6.1, "O": 18.1, "Cl": 30.4}}, "ground_state": {"method": "r²SCAN+rVV10", "program": "our DFT code", "energy_above_hull_meV_per_atom": 198, "magnetic_order": "none"}, "notes_on_the_results": {"notes": ["The remaining notes are on the crystal's structure and ground state.", "Its volume ends 7% smaller than in the measured structure from which it began. The calculation leaves out thermal and zero-point expansion."]}, "run_times": {"this_property": ["Our DFT code, r²SCAN+rVV10 single point with Bader charges (68 atoms, 72 k-points): 56 s on 16 vCPUs (Intel Xeon)."]}}